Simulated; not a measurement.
{"formula": "Y5In2Si", "space_group": "Pbam", "property": "Bader charges", "method": {"name": "r²SCAN, with Bader's analysis of the density", "program": "our DFT code", "known_error": "In our tests on over 100 crystals, our DFT code's and VASP's mean charges of an element differed by 0.01 e in the median, and by about 0.3 e at most, in perchlorates, where our DFT code's match a calculation with all the electrons."}, "notes": ["Sites are numbered by element in the order of the structure's list, and are given only where an element's atoms differ by 0.05 e or more.", "A Bader charge is not an oxidation state: in a salt it's usually smaller, and in an alloy it also counts how the atoms share the space.", "Our own script averages the atoms' charges, and gives any maximum of the density on a bond between two like atoms of a non-metal or metalloid to those atoms.", "Electrons between the atoms, as in an electride, count as an atom's unless the density has a maximum there."], "values": {"mean_charges_e": {"Y": 1.4, "In": -2.25, "Si": -2.52}, "charges_of_unlike_sites_e": {"Y1": 1.32, "Y2": 1.44, "Y3": 1.4}, "mean_basin_volumes_Å3": {"Y": 19.4, "In": 42.3, "Si": 38.6}}, "structure": {"cell": {"a": 7.136, "b": 12.64, "c": 4.882}, "sites": [["Y", "2a", 0, 0, 0], ["Y", "4g", 0.1416, 0.2824, 0], ["Y", "4h", 0.17, 0.5855, 0.5], ["In", "4h", 0.0925, 0.838, 0.5], ["Si", "2c", 0, 0.5, 0]], "relaxed_in": "r²SCAN", "starting_structure": "a calculated one from the Alexandria database"}, "ground_state": {"method": "r²SCAN", "program": "our DFT code", "energy_above_hull_meV_per_atom": 59, "magnetic_order": "none"}, "run_times": {"this_property": ["Our DFT code, r²SCAN single point with Bader charges (16 atoms, 210 k-points): 22 s on 16 vCPUs (Intel Xeon)."]}}